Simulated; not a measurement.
{"formula": "Sr2CuIn", "space_group": "Amm2", "property": "Bader charges", "method": {"name": "r²SCAN, with Bader's analysis of the density", "program": "our DFT code", "known_error": "In our tests on over 100 crystals, our DFT code's and VASP's mean charges of an element differed by 0.01 e in the median, and by about 0.3 e at most, in perchlorates, where our DFT code's match a calculation with all the electrons."}, "notes": ["A Bader charge is not an oxidation state: in a salt it's usually smaller, and in an alloy it also counts how the atoms share the space.", "Our own script averages the atoms' charges, and gives any maximum of the density on a bond between two like atoms of a non-metal or metalloid to those atoms.", "Electrons between the atoms, as in an electride, count as an atom's unless the density has a maximum there."], "values": {"mean_charges_e": {"Sr": 1.27, "Cu": -1.18, "In": -1.35}, "mean_basin_volumes_Å3": {"Sr": 24.7, "Cu": 36.0, "In": 45.8}}, "structure": {"cell": {"a": 4.616, "b": 4.99, "c": 11.385}, "sites": [["Sr", "2a", 0, 0, 0], ["Sr", "2b", 0.5, 0, 0.2894], ["Cu", "2a", 0, 0, 0.7005], ["In", "2b", 0.5, 0, 0.5925]], "relaxed_in": "r²SCAN", "starting_structure": "a calculated one from the Alexandria database"}, "ground_state": {"method": "r²SCAN", "program": "our DFT code", "energy_above_hull_meV_per_atom": 91, "magnetic_order": "none"}, "run_times": {"this_property": ["Our DFT code, r²SCAN single point with Bader charges (4 atoms, 1,600 k-points): 57 s on 4 vCPUs (AMD EPYC)."]}}